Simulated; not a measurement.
{"step": "cyclo[C(CHCH2)CHCHCHCHCH]* + O* → cyclo[C(CHCH)CHCHCHCHCH]* + OH*", "face": "Ru(0001)", "about": "Part of a network of reactions for the thermal atomic layer deposition of Ru on itself. The slab was cut from the crystal at rev-vdW-DF2's lattice (a = 2.711, c = 4.276 Å), and is 6.4 Å thick, with its lowest 50% of atoms held. In rev-vdW-DF2's tests of this slab with Cl, CO and an adatom, a finer k-mesh than the energies' moved an energy of adsorption by up to 0.01 eV (0.5%), a wider cell (where the site was the same) by 0.01 eV (0.6%), and more held layers by 0.07 eV (3.3%), where the percentages are of those energies' mean size.", "method": "Plane-wave PAW DFT in our DFT code. rev-vdW-DF2 made the structures and vibrations, from starts that learned potentials proposed, and r²SCAN+rVV10, optB88-vdW and RPBE are single points on those structures. optB88-vdW is close kin to rev-vdW-DF2, so their agreement shows little, and RPBE has no dispersion, so it binds large fragments too weakly. A star marks what is adsorbed. Each fragment is alone in its cell on a clean face, where a film that grows is crowded and rough. Energies are electronic, with no zero-point energy unless they say so. The slab is Ru64, with its lowest 32 atoms held, in a cell of 1.02 nm² by 22.5 Å, with a dipole correction. Its k-mesh is 2×2 shifted for structures and 3×3 shifted for energies, which are extrapolated from a Gaussian smearing of 0.2 eV. Each energy had a search for lower electronic states. rev-vdW-DF2's also tested for a magnet, and the other methods have spin only where it found one. Wavenumbers are with the slab held still, so by the reduced mass the stretch of a bond to one of its atoms is too low, by up to about half where that atom is much the lighter. Reactants and products are each at their lowest found, and apart, from runs that aren't among those timed here. Atoms count as bonded within 1.22 times the sum of their covalent radii plus 0.1 Å, and hollows of different stacking aren't told apart.", "search": "The learned potential PET-MAD began 18 scans and 40 guesses with the bonds half made, and refined the lowest, which it also tried at 24 other places. Another learned potential climbed from 32 copies of the lowest tops. DFT tried 4 of the lowest paths, and a lower one may exist. Moves between sites and conformers are taken to be faster than the step. One calculator jumped between all these structures, which is the likely cause of any warning on its trajectory's energy.", "known_errors": ["Against 15 barriers of small molecules on Ru, Rh, Ir and NiAl, derived from measurements (three are those of functionals that match molecular beams, one of them RPBE), the mean absolute error was 0.41 eV (46% of the mean size) in rev-vdW-DF2, 0.50 (55%) in r²SCAN+rVV10, 0.35 (39%) in optB88-vdW and 0.16 (18%) in RPBE. On average rev-vdW-DF2 put the 7 from the gas 0.56 eV (77%) too low, the 5 splittings on the surface 0.29 eV (31%) too low and the 3 recombinations 0.28 eV (22%) too high. In rev-vdW-DF2, 29 differences between them of over 0.2 eV (0.87 on average) were 58% off, and 86% had the right sign. So rev-vdW-DF2 missed our pass mark (0.2 eV and 25%, with differences under 50% off and 85% right in sign). RPBE met it. Trends between faces are barely tested. No measured case had a halogen, a precursor or a large ligand, or was on Mo or a silicide.", "A random 162 steps were searched again on PET-MAD alone, about three times as hard and from another seed. In rev-vdW-DF2 its top was over 0.1 eV lower (about 14% of a typical barrier) in 24, and that much higher in 11. Only 10 of the lower ones were converged saddles that lead to the products, and those were at most 0.5 eV lower.", "As a test of the program alone, VASP made r²SCAN+rVV10 single points on the same structures for 1099 steps of smaller fragments without spin. Its barriers differed from our DFT code's by a mean 0.004 eV (0.6% of their mean size), and by at most 0.03."], "outcome": "The top is a saddle that was converged on DFT's forces, with a negative curvature along its mode. DFT relaxations from its two sides gave the structures before and after it. Those could stop at 0.05 eV/Å, so either may be a shelf and no true minimum.", "top_above_the_reactants_eV": {"rev-vdW-DF2": 1.52, "r²SCAN+rVV10": 1.67, "optB88-vdW": 1.58, "RPBE": 1.53, "range": "0.15 eV, 10% of their mean size (0.15 eV without RPBE)"}, "reaction_energy_eV": {"rev-vdW-DF2": 0.51, "r²SCAN+rVV10": 0.55, "optB88-vdW": 0.54, "RPBE": 0.49, "range": "0.06 eV, 11% of their mean size (0.04 eV without RPBE)", "signs": "agree"}, "rates": {"about": "By transition-state theory, at kT/h over the highest in free energy of the top and the two sides, with no tunnelling, diffusion or count of equivalent paths. Where two fragments meet, a constant is per site, and is to be multiplied by both coverages. The adsorbate's atoms vibrate harmonically on a rigid slab, with imaginary modes and those under 50 cm⁻¹ raised to that, which understates the entropy of what is loosely bound.", "°C": [200, 300, 400], "forward": {"rev-vdW-DF2_zero_point_change_to_the_top_eV": -0.16, "rev-vdW-DF2_prefactor_over_the_top_at_300_°C_per_s": "7.1e+12", "log10_rate_constant_per_s": {"rev-vdW-DF2": [-1.7, 0.9, 2.7], "r²SCAN+rVV10": [-3.4, -0.5, 1.6], "optB88-vdW": [-2.3, 0.4, 2.3], "RPBE": [-1.8, 0.8, 2.6], "range": [1.7, 1.4, 1.1], "range_without_RPBE": [1.7, 1.4, 1.1]}}, "backward": {"rev-vdW-DF2_zero_point_change_to_the_top_eV": -0.12, "rev-vdW-DF2_prefactor_over_the_top_at_300_°C_per_s": "3.9e+12", "log10_rate_constant_per_s": {"rev-vdW-DF2": [3.1, 4.8, 5.9], "r²SCAN+rVV10": [1.9, 3.8, 5.1], "optB88-vdW": [2.8, 4.5, 5.7], "RPBE": [2.8, 4.5, 5.7], "range": [1.2, 1.0, 0.8], "range_without_RPBE": [1.2, 1.0, 0.8]}}}, "in_rev-vdW-DF2": {"apart": {"cyclo[C(CHCH2)CHCHCHCHCH]*": "C to 3 Ru; C to 1 Ru (×5)", "O*": "O to 3 Ru", "cyclo[C(CHCH)CHCHCHCHCH]*": "C to 3 Ru; C to 1 Ru (×5)", "OH*": "O to 3 Ru"}, "along_the_path": {"before": {"eV_against_the_top_on_the_structures_mesh": -1.1, "parting_C1–H3_Å": 1.09, "forming_H3–O17_Å": 2.43, "bonded": "C to 1 Ru (×6); O to 3 Ru"}, "top": {"eV_against_the_top_on_the_structures_mesh": 0.0, "parting_C1–H3_Å": 1.46, "forming_H3–O17_Å": 1.28, "bonded": "C to 3 Ru; H to 1 Ru; C to 1 Ru (×5); O to 3 Ru"}, "after": {"eV_against_the_top_on_the_structures_mesh": -0.88, "parting_C1–H3_Å": 2.77, "forming_H3–O17_Å": 0.98, "bonded": "C to 3 Ru; C to 1 Ru (×5); O to 2 Ru"}}, "at_the_top": {"bonds_to_the_slab_Å": {"C1–Ru(s)": [2.2, 2.32, 2.39], "H3–Ru(s)": [1.97], "C4–Ru(s)": [2.17], "C7–Ru(s)": [2.19], "C9–Ru(s)": [2.44], "C11–Ru(s)": [2.18], "C15–Ru(s)": [2.14], "O17–Ru(s)": [2.07, 2.19, 2.2]}, "own_bonds_Å": {"C1–C4": 1.45, "C4–C6": 1.45, "C6–C7": 1.46, "C7–C9": 1.43, "C9–C11": 1.45, "C11–C13": 1.44, "C6–C15": 1.45, "C13–C15": 1.44}, "bader_charge_e": -1.37, "bader_charges_e": {"C1": -0.45, "C4": -0.1, "C6": -0.05, "C7": -0.11, "C9": -0.1, "C11": -0.1, "C13": -0.11, "C15": -0.11, "O17": -0.94}, "work_function_eV": {"clean": 5.3, "with_it": 4.24}, "d_band_centre_of_the_bonded_atoms_when_clean_eV": -1.46, "largest_move_of_a_slab_atom_Å": 0.08, "wavenumbers_cm-1": "1616i 94 111 170 249 255 264 278 334 360 404 446 460 471 483 516 559 587 634 704 739 751 765 781 818 847 858 910 959 974 1028 1093 1100 1108 1158 1201 1243 1313 1334 1341 1356 1382 1396 1430 2594 2967 3021 3023 3051 3055 3065", "structure_Å": "C1 0.00 0.00 1.71; H2 -0.95 0.52 2.06; H3 0.79 1.21 1.92; C4 0.07 -1.37 2.18; H5 -0.79 -1.78 2.73; C6 1.27 -2.18 2.14; C7 1.15 -3.63 2.23; H8 0.22 -4.05 2.62; C9 2.33 -4.45 2.19; H10 2.24 -5.50 2.49; C11 3.66 -3.87 2.17; H12 4.48 -4.43 2.62; C13 3.75 -2.44 2.10; H14 4.72 -1.98 2.37; C15 2.59 -1.59 2.14; H16 2.69 -0.57 2.53; O17 1.13 2.38 1.54; Ru(s) -0.16 -1.60 0.04; Ru(s) -1.52 0.75 0.03; Ru(s) 1.23 0.76 0.05; Ru(s) 1.21 -3.99 0.07; Ru(s) 3.96 -3.97 0.02; Ru(s) 2.62 -1.56 0.00; Ru(s) -0.09 3.12 0.04; Ru(s) 2.56 3.08 0.04"}}, "run_times": ["a search for a fragment's poses with the learned potential PET-MAD (80 atoms): 510 s on 16 vCPUs (AMD EPYC).", "a search for a step's saddles with the learned potential PET-MAD (81 atoms): 1,135 s on 16 vCPUs (AMD EPYC).", "rev-vdW-DF2 search for a saddle and its ends in our DFT code, with the learned potential PET-MAD choosing the steps, 2 runs (81 atoms): 328 to 652 s each on 16 vCPUs (AMD EPYC).", "rev-vdW-DF2 relaxation of a slab in our DFT code (64 atoms): 29 s on 16 vCPUs (AMD EPYC).", "rev-vdW-DF2 single point on a slab in our DFT code, with a search for lower electronic states, 3 runs (64 to 81 atoms): 16 to 310 s each on 16 vCPUs (AMD EPYC).", "r²SCAN+rVV10 single point on a slab in our DFT code, with a search for lower electronic states, 2 runs (64 to 81 atoms): 130 to 168 s each on 16 vCPUs (AMD EPYC).", "optB88-vdW single point on a slab in our DFT code, with a search for lower electronic states, 2 runs (64 to 81 atoms): 32 to 48 s each on 16 vCPUs (AMD EPYC).", "RPBE single point on a slab in our DFT code, with a search for lower electronic states, 2 runs (64 to 81 atoms): 24 to 33 s each on 16 vCPUs (AMD EPYC).", "searches for saddles and their ends with a learned potential, and not DFT (81 atoms): 14 s on one shared H100.", "rev-vdW-DF2 force constants of an adsorbate by finite differences in our DFT code, 3 runs (81 atoms): 369 to 551 s each on 16 vCPUs (AMD EPYC)."]}